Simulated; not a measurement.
{"formula": "Sr3MoO6", "space_group": "P2_1/c", "property": "point defect", "of": {"defect": "Pm on Sr's site", "site": ["Sr", "2a", 0, 0, 0]}, "method": {"name": "r²SCAN supercell at one k-point, searched from several starting structures in PBEsol, corrected for its size, and set against HSE06's band edges, with the 4f electrons of Pm held in the core, as many as Pm³⁺ has", "program": "VASP 6.6.1, with our DFT code for the band edges and the permittivity, and pydefect 0.10.1 for the correction", "known_error": "This sort of defect wasn't checked systematically, but donors' levels deeper than 0.1 eV were 0.4 eV from measured ones on average, and anion vacancies' 0.6 eV; any level at which the 4f shell of Pm gains or loses an electron is missing, and so is any charge that needs one; formation energies were 0.5 eV off for Schottky and Frenkel pairs, nearly all in halides, and a like calculation of neutral oxygen vacancies was 0.8 eV off."}, "notes": ["Charges from +1 to −1 were calculated, in a supercell of 80 atoms whose images lie 11.6 Å apart. There, at one mean-value k-point, away from Γ, VASP relaxed eleven defect structures with PBEsol, and then, with r²SCAN, the best at each charge that the defect held. A relaxation stops, often at its first step in the second functional, once it is predicted to gain under 4 meV more in the first or 8 meV in the second, and that gain is counted. One that runs out of steps may have up to 50 meV left. The size correction (after Kumagai and Oba) uses a static permittivity of 21 to 29 by axis.", "Only the nearest neighbours are listed, so longer bonds may be left out. In such a compound of Mo, HSE06's gap may be too wide as well as too narrow, and the levels' depths err with it. The edges' error also passes into the formation energies of charged states, and of those with a shallow or localised carrier.", "The remaining notes are on the crystal's structure and ground state.", "The gap in r²SCAN is typically 20 to 30% too narrow, by our tests."], "caution": "Some of these results are doubtful; see the notes after them.", "values": {"host_band_gap_eV": 3.69, "stable_charges": [1, 0], "further_charges_may_be_stable": true, "transition_levels": [{"charges": "+1/0", "above_valence_band_eV": 3.05, "below_conduction_band_eV": 0.65, "kind": "electron localised at the defect"}], "formation_energy_with_fermi_level_at_valence_band_top_eV": {"+1": -3.14, "0": -0.1}, "formation_energy_with_fermi_level_in_mid_gap_eV": -1.3, "growth_for_these_energies": {"favours_the_defect": "most", "chemical_potentials_from_elements_at_0_K_eV": {"Pm": -4.1, "Sr": -2.59}, "in_equilibrium_with": ["solid SrMoO₄ from the Materials Project", "solid Pm₂O₃ from the Materials Project", "solid Sr₂MoO₄ from the Materials Project"]}, "unpaired_electrons_outside_4f_shells": {"+1": 0, "0": 1}, "capture_of_a_carrier": {"charge_before": 0, "captures": "hole", "zero_phonon_line_eV": 3.05, "relaxation_energy_eV": 0.85, "mean_phonon_energy_meV": 74, "huang_rhys_factor": null, "classical_barrier_to_nonradiative_capture_eV": 1.41, "emission_peak_if_radiative_eV": 2.19, "emission_width_at_300_K_eV": 0.63}}, "structure": {"cell": {"a": 5.809, "b": 6.07, "c": 10.154, "beta": 124.84}, "sites": [["Sr", "2a", 0, 0, 0], ["Sr", "4e", 0.2598, 0.0532, 0.7453], ["Mo", "2d", 0.5, 0, 0.5], ["O", "4e", 0.1805, 0.0465, 0.2828], ["O", "4e", 0.2752, 0.6727, 0.0449], ["O", "4e", 0.3989, 0.2369, 0.0646]], "relaxed_in": "r²SCAN", "starting_structure": "a calculated one from the Alexandria database"}, "ground_state": {"method": "r²SCAN", "program": "our DFT code", "energy_above_hull_meV_per_atom": 13, "magnetic_order": "none"}, "notes_on_the_results": {"notes": ["Aligned by the mean electrostatic potential, HSE06's valence-band top lies 0.73 eV below r²SCAN's, and its conduction-band bottom 0.26 eV above r²SCAN's, whose gap is 2.70 eV with the supercell's settings. Unless it is said below, a deep level stays put while those edges move, so its depth changes by that edge's shift.", "At the level (+1/0) the electron is localised on a single Mo (one with 6 O neighbours). Its energy is taken from the orbital that it fills, in the distorted cell with that orbital empty, since r²SCAN would spread it out, and moves with the conduction-band bottom from r²SCAN to HSE06. It isn't known whether the defect can turn negative, since no starting structure put a second electron into the first one's distortion.", "At a charge of +1, it has 6 O at 2.33 to 2.36 Å, where Sr had 6 O at 2.42 to 2.48 Å. At a charge of 0 the defect has the localised electron. 72% of its orbital is on one Mo, with 18% in all on three O nearby. The Mo's 6 bonds to O, of 1.90 to 1.99 Å, lengthen by between 0.00 and 0.10 Å.", "At a charge of 0 the defect can capture a hole from the valence-band top, which frees 3.05 eV. The atoms then move, by 4.0 amu^½ Å in mass-weighted distance, and give 0.85 eV to phonons, so the emission peaks at 2.19 eV. Of that relaxation, 0.35 eV is the correction for the cell's size, mostly for the ions' polarisation beyond it. The motion and its forces are only those within the cell. By the forces that set off that motion, the phonons' mean energy is 74 meV, and so the Huang–Rhys factor is 12. That makes the band 0.59 eV wide at half its height in the cold, and 0.63 eV at 300 K. The two states' parabolas cross 1.4 eV up, which is the classical barrier to capture without light. Any error in HSE06's gap passes into these energies. Stiff modes rule the phonons' mean energy, and far softer ones the atoms' motion, so that Huang–Rhys factor can't be trusted. This isn't the light of a transition within Pm's own d or f shells, which wasn't calculated. The hole is taken from its band's edge, though by this method it first traps itself in this crystal, by 1.46 eV, which would lower the zero-phonon line by as much. In our tests in GaN, this method's emission peaks were 0.15 to 0.9 eV too low.", "It didn't settle on every site, so a lower one may have been missed. The 4f electrons of Pm are held in the core, so any band edge, level or trapping that they would bring is left out. At a charge of −1 the extra electrons spread widely from each of the search's usual starting structures that settled in PBEsol, whose conduction band lies too low. So four distorted starting structures were relaxed again at a k-point where that band lies 0.10 eV higher. None gave a settled structure with those electrons localised in the gap. A DX centre isn't ruled out.", "By this method an electron also traps itself in the perfect crystal, by 0.37 eV, so no more than the rest of its depth binds it to the defect.", "O₂ is taken as no richer than at 1000 K and 1 bar, and all else is at 0 K. With the Fermi level less than 3.14 eV above the valence-band top its energy is below zero, so it would form until it had pushed the Fermi level back. When neutral it costs about nothing, so it mixes freely with the host.", "The remaining notes are on the crystal's structure and ground state.", "The crystal lies 13 meV per atom above another structure of this formula, one built by analogy with a form of Sr₃WO₆, in space group P1."]}, "run_times": {"this_property": ["Our DFT code, r²SCAN single point (20 atoms, 36 k-points): 10 s on 4 vCPUs (AMD EPYC).", "Our DFT code, HSE06 single point with band energies (20 atoms, 36 k-points, bands at 5 k-points): 2.2 min on 16 vCPUs (AMD EPYC).", "Our DFT code, r²SCAN single point with band energies (20 atoms, 64 k-points, bands at 4 k-points): 16 s on 4 vCPUs (AMD EPYC).", "Our DFT code, r²SCAN DFPT Γ-point phonons, permittivity and Born charges with their ground state (20 atoms, 60 k-points, further k-points of its own for the field's response): 72 s on 16 vCPUs (AMD EPYC).", "pydefect, finite-size charge corrections, 16 runs: 2 to 3 s each on 4 vCPUs (AMD EPYC), summing to 41 s.", "Its runs, timed or not, include those on the perfect crystal, and any on an element, but not those behind its hull of competing phases."]}}